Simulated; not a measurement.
{"material": "amorphous Ti₀.₉Si₀.₁O₂ on 4H-SiC", "family": "amorphous insulators on GaN and silicon carbide", "design": {"channel": "4H-SiC", "host": "Ti", "guest": "Si", "share": 0.1, "nitrogen": 0}, "what": "one cell of amorphous Ti₀.₉Si₀.₁O₂", "formula": "Ti32O72Si4", "method": "Quenched from the melt with the learned potential PET-MAD, which also gave the vibrations, and relaxed with its cell in r²SCAN (our DFT code). The gap with vibrations is from one snapshot, so its difference from the gap at rest is noisy. A gap is at Γ. It passes over one filled level for every 20 anions, and up to as many empty ones that are spread over fewer than ten atoms. The number of empty levels that are passed over is 2 in r²SCAN, 0 in HSE06, and in dielectric-dependent PBE0 0 at rest and 4 in the snapshot. So those four gaps may not all end on the same level. With no empty level passed over in each, and the same filled ones, the gaps would be 3.14, 4.35, 5.05 and 4.81 eV. Our DFT code is version 0.2.0, and VASP is version 6.6.1, in our patched build r10. PET-MAD gives forces in two ways, as the gradient of its energy and by a quicker direct prediction, which needn't agree with it. This cell was quenched with the gradient, and the glasses in the method's own check against measurements with the direct forces. The optical permittivity is from r²SCAN in VASP.", "check_against_measurements": {"summary": "Barriers for holes were compared with 18 photoemission values from three groups, mostly of simple oxides on GaN. A change of insulator within one group's values was 0.63 eV off, against 1.03 eV for predicting no change, but among the metal oxides alone it was hardly better than predicting no change. Barriers for electrons failed the same check (1.6 eV off, no better than no change), and oxynitrides, the interface's own dipole and the other properties are unchecked.", "properties": {"barrier for holes": {"bar": "missed, with an error in a change of 0.63 eV, where 0.5 was allowed and predicting no change gives 1.03", "least_change_taken_as_resolved": "0.65 eV"}}, "failed": {"barrier for electrons": "an error in a change of 1.63 eV, against a bar of 0.50 and 1.60 for predicting no change"}}, "known_limit": "Against 12 measured cases on GaN and SiC, ten of this method's conduction edges were within about 0.8 eV, as often high as low. MgO's was about 3 eV too low, and that of an oxide of Al and Ti 1.5 eV too high. So a change in the barrier for electrons between insulators was no better than predicting none.", "caveats": ["By our own rule, a cell is partly crystallised if its cations' strongest Bragg peak is over half a perfect crystal's. Glassy ones have 0.15 to 0.4 of it, and some lie between.", "The hybrid's gaps of these glasses can miss those of real films by about 2 eV either way. Silica's is 9.9 eV against a measured 8.9 (Afanas'ev and Stesmans, 2000), and MgO's barriers on GaN are 2.3 eV for holes and 0.1 for electrons, against a measured 1.2 and 2.8 (Supardan and colleagues, 2019)."], "quench_ps": 14.1, "partly_crystallised": false, "density_g_cm3": 3.046, "optical_permittivity_zz": 4.129, "gap_ev": {"r2scan": 3.358, "hse06": 4.353, "dielectric_dependent_pbe0": 5.048, "dielectric_dependent_pbe0_with_vibrations": null}, "cations": {"Si": {"anions_around": 4.0, "median_bond_angstrom": 1.624}, "Ti": {"anions_around": 5.031, "median_bond_angstrom": 1.892}}, "largest_force_left_ev_angstrom": 0.05, "structure_from_learned_potential": {"lattice_angstrom": [[11.581, 0.0, 0.0], [0.0, 11.581, 0.0], [0.0, 0.0, 11.581]], "sites_fractional": [["O", 0.0222, 0.4262, 0.1563], ["O", 0.1066, 0.3108, 0.3339], ["Si", 0.3509, 0.1098, 0.809], ["O", 0.2919, 0.1232, 0.6822], ["O", 0.8419, 0.3712, 0.3094], ["O", 0.8454, 0.4468, 0.9259], ["O", 0.202, 0.2426, 0.1012], ["O", 0.7294, 0.0715, 0.4228], ["O", 0.4277, 0.127, 0.1121], ["Ti", 0.114, 0.6646, 0.3469], ["O", 0.616, 0.2484, 0.3611], ["Ti", 0.5111, 0.9977, 0.13], ["O", 0.5609, 0.0053, 0.3031], ["O", 0.6492, 0.7503, 0.0365], ["O", 0.9113, 0.2838, 0.7489], ["O", 0.2908, 0.5508, 0.837], ["O", 0.25, 0.3334, 0.5145], ["O", 0.0753, 0.3688, 0.9056], ["Ti", 0.6367, 0.6495, 0.4223], ["O", 0.3883, 0.3904, 0.0608], ["O", 0.7798, 0.2143, 0.9401], ["O", 0.0511, 0.5767, 0.7794], ["Ti", 0.503, 0.4914, 0.0865], ["Ti", 0.3543, 0.6886, 0.8109], ["Ti", 0.5735, 0.0928, 0.4297], ["Ti", 0.7948, 0.2476, 0.3809], ["O", 0.9288, 0.6314, 0.601], ["O", 0.4323, 0.848, 0.1854], ["Ti", 0.8588, 0.2004, 0.6343], ["O", 0.402, 0.7221, 0.6486], ["Ti", 0.6172, 0.0299, 0.7237], ["Ti", 0.2872, 0.0456, 0.5469], ["Ti", 0.7317, 0.0067, 0.2654], ["Si", 0.5681, 0.379, 0.3225], ["Ti", 0.8178, 0.137, 0.0638], ["O", 0.1543, 0.6617, 0.5932], ["O", 0.4886, 0.0859, 0.7933], ["O", 0.0166, 0.7597, 0.4288], ["O", 0.2792, 0.0074, 0.8744], ["Ti", 0.712, 0.4983, 0.8614], ["O", 0.1152, 0.6015, 0.008], ["O", 0.4636, 0.6533, 0.3634], ["Ti", 0.0791, 0.7179, 0.0998], ["Ti", 0.6428, 0.4315, 0.5816], ["O", 0.5042, 0.9224, 0.9943], ["O", 0.972, 0.0796, 0.6497], ["O", 0.5017, 0.361, 0.5826], ["Ti", 0.3934, 0.3044, 0.4854], ["Ti", 0.6683, 0.7773, 0.8738], ["O", 0.7905, 0.6971, 0.4393], ["Ti", 0.7568, 0.7232, 0.1582], ["O", 0.6836, 0.4173, 0.7354], ["O", 0.6286, 0.5847, 0.5766], ["Ti", 0.1964, 0.8771, 0.8876], ["O", 0.7424, 0.1159, 0.7023], ["O", 0.5893, 0.4115, 0.1899], ["O", 0.0121, 0.5274, 0.3823], ["O", 0.8092, 0.1491, 0.2356], ["Ti", 0.013, 0.9357, 0.658], ["Ti", 0.4595, 0.7714, 0.0308], ["O", 0.7898, 0.8757, 0.8745], ["O", 0.1027, 0.8596, 0.0172], ["O", 0.6543, 0.685, 0.2635], ["O", 0.1864, 0.0857, 0.4391], ["O", 0.1616, 0.9203, 0.5922], ["O", 0.3377, 0.2229, 0.8883], ["Ti", 0.0648, 0.167, 0.385], ["Ti", 0.5105, 0.8388, 0.6009], ["O", 0.59, 0.4926, 0.9608], ["O", 0.5003, 0.709, 0.8784], ["O", 0.636, 0.4698, 0.4038], ["O", 0.2035, 0.7159, 0.2093], ["O", 0.9528, 0.2357, 0.0559], ["Ti", 0.3679, 0.7222, 0.2759], ["O", 0.7585, 0.3026, 0.5391], ["Ti", 0.1392, 0.5086, 0.886], ["Si", 0.9038, 0.7355, 0.5096], ["O", 0.234, 0.788, 0.7625], ["Ti", 0.3437, 0.2434, 0.0431], ["O", 0.2246, 0.5444, 0.3814], ["Ti", 0.1392, 0.4338, 0.4421], ["O", 0.374, 0.913, 0.5469], ["O", 0.2628, 0.7638, 0.4127], ["O", 0.8123, 0.5739, 0.1578], ["O", 0.6003, 0.8673, 0.7405], ["Ti", 0.9227, 0.5039, 0.244], ["O", 0.5873, 0.7956, 0.4838], ["O", 0.9015, 0.0119, 0.0278], ["Ti", 0.9195, 0.3144, 0.9072], ["O", 0.9282, 0.194, 0.465], ["O", 0.0745, 0.4515, 0.5881], ["O", 0.9118, 0.7609, 0.0488], ["O", 0.0005, 0.6607, 0.2251], ["O", 0.0377, 0.1291, 0.2427], ["O", 0.4336, 0.6338, 0.1256], ["O", 0.7912, 0.8713, 0.2354], ["Si", 0.05, 0.5772, 0.6403], ["O", 0.5687, 0.0112, 0.5771], ["O", 0.4143, 0.1423, 0.4727], ["Ti", 0.9313, 0.8818, 0.9525], ["O", 0.8981, 0.8532, 0.5896], ["O", 0.4303, 0.3697, 0.347], ["O", 0.7327, 0.65, 0.8227], ["Ti", 0.0659, 0.2734, 0.1648], ["O", 0.313, 0.7743, 0.958], ["O", 0.0371, 0.9009, 0.8159], ["Ti", 0.2536, 0.7801, 0.5697], ["O", 0.6676, 0.04, 0.1146]]}, "structure_after_r2scan": {"lattice_angstrom": [[11.482, -0.25, 0.108], [-0.25, 11.446, 0.124], [0.108, 0.124, 11.606]], "sites_fractional": [["O", 0.0313, 0.4427, 0.1562], ["O", 0.1211, 0.3243, 0.3337], ["Si", 0.3561, 0.1116, 0.8039], ["O", 0.3013, 0.1293, 0.6761], ["O", 0.8531, 0.37, 0.3083], ["O", 0.8527, 0.4556, 0.9248], ["O", 0.1945, 0.2406, 0.0955], ["O", 0.7271, 0.0677, 0.4255], ["O", 0.4147, 0.1111, 0.1094], ["Ti", 0.1071, 0.684, 0.3384], ["O", 0.6215, 0.2471, 0.3638], ["Ti", 0.5035, 0.9865, 0.1309], ["O", 0.554, 0.0028, 0.3065], ["O", 0.6441, 0.7419, 0.0415], ["O", 0.9188, 0.2874, 0.7518], ["O", 0.2873, 0.543, 0.8462], ["O", 0.2618, 0.367, 0.52], ["O", 0.0766, 0.3669, 0.9209], ["Ti", 0.6396, 0.6497, 0.4282], ["O", 0.3977, 0.3757, 0.0711], ["O", 0.7755, 0.2165, 0.9408], ["O", 0.052, 0.5494, 0.7629], ["Ti", 0.5089, 0.4864, 0.0916], ["Ti", 0.35, 0.6844, 0.8125], ["Ti", 0.5702, 0.0896, 0.4326], ["Ti", 0.7992, 0.2432, 0.3828], ["O", 0.9309, 0.6254, 0.5963], ["O", 0.4289, 0.8384, 0.1832], ["Ti", 0.869, 0.2048, 0.6351], ["O", 0.3971, 0.7181, 0.6476], ["Ti", 0.6213, 0.0269, 0.7301], ["Ti", 0.2871, 0.0421, 0.5476], ["Ti", 0.7256, 0.0029, 0.2695], ["Si", 0.5782, 0.3795, 0.3281], ["Ti", 0.8094, 0.1355, 0.0661], ["O", 0.1618, 0.6327, 0.5711], ["O", 0.4952, 0.0915, 0.7951], ["O", 0.0206, 0.7746, 0.4339], ["O", 0.2819, 0.9992, 0.8607], ["Ti", 0.7183, 0.5027, 0.8625], ["O", 0.0976, 0.6229, 0.9929], ["O", 0.4642, 0.6433, 0.3798], ["Ti", 0.0683, 0.7322, 0.0954], ["Ti", 0.6534, 0.4294, 0.5861], ["O", 0.5085, 0.9147, 0.9931], ["O", 0.983, 0.084, 0.6479], ["O", 0.5118, 0.3505, 0.5908], ["Ti", 0.3971, 0.3055, 0.4965], ["Ti", 0.6597, 0.7772, 0.8805], ["O", 0.7952, 0.6988, 0.4383], ["Ti", 0.7558, 0.7201, 0.1591], ["O", 0.6969, 0.4184, 0.7377], ["O", 0.6296, 0.5826, 0.5815], ["Ti", 0.1919, 0.869, 0.8822], ["O", 0.7518, 0.1131, 0.7028], ["O", 0.5987, 0.4126, 0.1946], ["O", 0.0244, 0.5403, 0.3742], ["O", 0.8072, 0.1474, 0.2374], ["Ti", 0.0127, 0.9369, 0.6567], ["Ti", 0.4489, 0.7652, 0.0385], ["O", 0.7757, 0.8942, 0.8749], ["O", 0.0983, 0.8739, 0.0136], ["O", 0.6528, 0.675, 0.2675], ["O", 0.1875, 0.093, 0.4436], ["O", 0.1626, 0.914, 0.5934], ["O", 0.3373, 0.221, 0.8856], ["Ti", 0.0713, 0.1771, 0.3868], ["Ti", 0.5117, 0.8389, 0.6], ["O", 0.594, 0.4882, 0.9617], ["O", 0.4949, 0.7033, 0.8823], ["O", 0.649, 0.4698, 0.4087], ["O", 0.1906, 0.7347, 0.1997], ["O", 0.9409, 0.2476, 0.0652], ["Ti", 0.3566, 0.6835, 0.2925], ["O", 0.7672, 0.3021, 0.5399], ["Ti", 0.1303, 0.5116, 0.8884], ["Si", 0.9056, 0.7374, 0.5131], ["O", 0.222, 0.7716, 0.7595], ["Ti", 0.3398, 0.2326, 0.0413], ["O", 0.2398, 0.5628, 0.3422], ["Ti", 0.1542, 0.4482, 0.433], ["O", 0.3745, 0.9099, 0.5457], ["O", 0.2627, 0.7681, 0.4106], ["O", 0.8105, 0.5696, 0.1533], ["O", 0.5941, 0.8631, 0.7413], ["Ti", 0.924, 0.5108, 0.2412], ["O", 0.5937, 0.7983, 0.4848], ["O", 0.9041, 0.0218, 0.026], ["Ti", 0.9153, 0.3175, 0.9094], ["O", 0.9315, 0.1925, 0.4641], ["O", 0.0547, 0.4324, 0.5637], ["O", 0.8993, 0.7691, 0.0415], ["O", 0.9823, 0.6824, 0.228], ["O", 0.0365, 0.1405, 0.2476], ["O", 0.4283, 0.6201, 0.1337], ["O", 0.7876, 0.8711, 0.2356], ["Si", 0.0467, 0.5569, 0.6252], ["O", 0.5676, 0.0125, 0.5843], ["O", 0.4141, 0.1428, 0.471], ["Ti", 0.9201, 0.8927, 0.9453], ["O", 0.8928, 0.8504, 0.5963], ["O", 0.4395, 0.3723, 0.3582], ["O", 0.7343, 0.6586, 0.8252], ["Ti", 0.0626, 0.2846, 0.1612], ["O", 0.3068, 0.7714, 0.9554], ["O", 0.0316, 0.8983, 0.8123], ["Ti", 0.2534, 0.7731, 0.5692], ["O", 0.6645, 0.0374, 0.117]]}, "notes_on_the_results": {"why_null": "Values of dielectric_dependent_pbe0_with_vibrations that aren't known to be sound are left out."}, "run_times": ["r²SCAN and HSE06 on the channel's crystal in our DFT code (8 atoms): 8 s on 16 vCPUs (Intel Xeon).", "melt and quench of the insulator on the channel with PET-MAD, 10 runs (276 atoms): 779 to 1,885 s each on 16 vCPUs (AMD EPYC, Intel Xeon).", "r²SCAN relaxation of the stack in our DFT code, 10 runs (372 atoms): 188 to 739 s each on 16 vCPUs (AMD EPYC, Intel Xeon).", "melt, quench and vibrations of the glass with PET-MAD, on its energy's gradient, 6 runs (108 atoms): 4,303 to 5,772 s each on 4 vCPUs (AMD EPYC).", "r²SCAN relaxation of the glass in our DFT code, 6 runs (108 atoms): 199 to 371 s each on 16 vCPUs (AMD EPYC, Intel Xeon).", "levels of the glass in our DFT code, once with HSE06 and twice with dielectric-dependent PBE0, 6 runs (108 atoms): 349 to 1,099 s each on 16 vCPUs (AMD EPYC, Intel Xeon)."]}